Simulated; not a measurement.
{"formula": "CsFeI3", "space_group": "C2/c", "property": "shifts of the vibrations at Γ with pressure", "method": {"name": "harmonic modes at Γ, from force constants by displacements in r²SCAN+U+rVV10, in cells with 2% less and more volume, with the shape and atoms relaxed, in the same magnetic order", "program": "The DFT code, with our own scripts for the modes and their slopes", "known_error": "We haven't tested a magnet's slopes against measurement, but in 14 insulators without moments, half of 62 measured slopes, all under 10 cm⁻¹ per GPa, were met within 0.4."}, "notes": ["A Grüneisen parameter is −d ln ν/d ln V, and a slope is that times the frequency over the bulk modulus, both at zero pressure and 0 K.", "Under 50 cm⁻¹ neither a Grüneisen parameter nor a slope counts as a value, since a small error in the forces can change them much.", "In our tests, two codes' Grüneisen parameters differed by up to 0.15 for lines above 170 cm⁻¹, and mostly by up to 0.4 for those from 90 to 150, and none under 90 was compared. For a line near 90 cm⁻¹ that pressure softens fast, they were −5.9 and −4.4.", "Polar modes are taken at their transverse frequencies.", "The cell's angles change too, so the axes' changes needn't add up to the volume's.", "The values leave out spin–orbit coupling.", "The remaining notes are on the crystal's structure and ground state.", "In our tests on five chlorides and bromides, the gap in r²SCAN with a U was up to 1.5 eV too narrow.", "With spin–orbit coupling a gap in r²SCAN+U+rVV10 is usually too narrow, so it needn't be nearer the real one than the gap without.", "r²SCAN+U+rVV10 can choose the wrong magnetic order, or give one to a crystal that really has none.", "With a U, an order of the d orbitals can distort a crystal far more than it really does."], "caution": "The crystal's structure or ground state is in some doubt; see the notes after the results.", "values": {"highest_mode_slope_cm-1_per_GPa": 7.0, "highest_mode_gruneisen_parameter": 0.62, "least_gruneisen_parameter_of_modes_from_50_cm-1": 0.5, "modes": [{"frequency_cm-1": 26, "symmetry": "Bg", "allowed_in": "Raman", "gruneisen_parameter": null, "slope_cm-1_per_GPa": null, "kinetic_energy_and_motion": "I 100%"}, {"frequency_cm-1": 34, "symmetry": "Bg", "allowed_in": "Raman", "gruneisen_parameter": null, "slope_cm-1_per_GPa": null, "kinetic_energy_and_motion": "Cs 90%"}, {"frequency_cm-1": 37, "symmetry": "Ag", "allowed_in": "Raman", "gruneisen_parameter": null, "slope_cm-1_per_GPa": null, "kinetic_energy_and_motion": "Cs 79%, I 21%"}, {"frequency_cm-1": 38, "symmetry": "Bu", "allowed_in": "infrared", "gruneisen_parameter": null, "slope_cm-1_per_GPa": null, "kinetic_energy_and_motion": "Cs 76%, I 21%"}, {"frequency_cm-1": 40, "symmetry": "Bg", "allowed_in": "Raman", "gruneisen_parameter": null, "slope_cm-1_per_GPa": null, "kinetic_energy_and_motion": "Cs 88%"}, {"frequency_cm-1": 47, "symmetry": "Au", "allowed_in": "infrared", "gruneisen_parameter": null, "slope_cm-1_per_GPa": null, "kinetic_energy_and_motion": "Cs 74%, I 23%"}, {"frequency_cm-1": 49, "symmetry": "Bu", "allowed_in": "infrared", "gruneisen_parameter": null, "slope_cm-1_per_GPa": null, "kinetic_energy_and_motion": "Cs 74%, I 23%"}, {"frequency_cm-1": 52, "symmetry": "Bg", "allowed_in": "Raman", "gruneisen_parameter": 1.0, "slope_cm-1_per_GPa": 3.2, "kinetic_energy_and_motion": "I 99%"}, {"frequency_cm-1": 55, "symmetry": "Bu", "allowed_in": "infrared", "gruneisen_parameter": 1.5, "slope_cm-1_per_GPa": 5.4, "kinetic_energy_and_motion": "I 99%"}, {"frequency_cm-1": 57, "symmetry": "Ag", "allowed_in": "Raman", "gruneisen_parameter": 1.3, "slope_cm-1_per_GPa": 4.5, "kinetic_energy_and_motion": "I 99%"}, {"frequency_cm-1": 64, "symmetry": "Ag", "allowed_in": "Raman", "gruneisen_parameter": 1.7, "slope_cm-1_per_GPa": 6.8, "kinetic_energy_and_motion": "I 82%, Cs 18%"}, {"frequency_cm-1": 65, "symmetry": "Bg", "allowed_in": "Raman", "gruneisen_parameter": 1.7, "slope_cm-1_per_GPa": 7.0, "kinetic_energy_and_motion": "I 81%, Cs 19%"}, {"frequency_cm-1": 73, "symmetry": "Au", "allowed_in": "infrared", "gruneisen_parameter": 0.6, "slope_cm-1_per_GPa": 2.6, "kinetic_energy_and_motion": "I 73%, Fe 26%"}, {"frequency_cm-1": 74, "symmetry": "Bu", "allowed_in": "infrared", "gruneisen_parameter": 0.6, "slope_cm-1_per_GPa": 2.7, "kinetic_energy_and_motion": "I 76%, Fe 24%"}, {"frequency_cm-1": 79, "symmetry": "Bu", "allowed_in": "infrared", "gruneisen_parameter": 0.9, "slope_cm-1_per_GPa": 4.6, "kinetic_energy_and_motion": "I 92%"}, {"frequency_cm-1": 79, "symmetry": "Au", "allowed_in": "infrared", "gruneisen_parameter": 0.9, "slope_cm-1_per_GPa": 4.5, "kinetic_energy_and_motion": "I 93%"}, {"frequency_cm-1": 83, "symmetry": "Ag", "allowed_in": "Raman", "gruneisen_parameter": 1.2, "slope_cm-1_per_GPa": 6.4, "kinetic_energy_and_motion": "I 98%"}, {"frequency_cm-1": 84, "symmetry": "Bg", "allowed_in": "Raman", "gruneisen_parameter": 1.1, "slope_cm-1_per_GPa": 5.8, "kinetic_energy_and_motion": "I 98%"}, {"frequency_cm-1": 88, "symmetry": "Au", "allowed_in": "infrared", "gruneisen_parameter": 0.5, "slope_cm-1_per_GPa": 2.6, "kinetic_energy_and_motion": "I 84%, Fe 16%"}, {"frequency_cm-1": 105, "symmetry": "Bg", "allowed_in": "Raman", "gruneisen_parameter": 0.9, "slope_cm-1_per_GPa": 5.7, "kinetic_energy_and_motion": "I 99%"}, {"frequency_cm-1": 111, "symmetry": "Bu", "allowed_in": "infrared", "gruneisen_parameter": 1.4, "slope_cm-1_per_GPa": 9.5, "kinetic_energy_and_motion": "Fe 82%, I 18%; stretches Fe–I"}, {"frequency_cm-1": 113, "symmetry": "Bu", "allowed_in": "infrared", "gruneisen_parameter": 1.4, "slope_cm-1_per_GPa": 9.8, "kinetic_energy_and_motion": "Fe 81%, I 19%; stretches Fe–I"}, {"frequency_cm-1": 115, "symmetry": "Au", "allowed_in": "infrared", "gruneisen_parameter": 1.4, "slope_cm-1_per_GPa": 10.3, "kinetic_energy_and_motion": "Fe 75%, I 25%; stretches Fe–I"}, {"frequency_cm-1": 121, "symmetry": "Ag", "allowed_in": "Raman", "gruneisen_parameter": 1.0, "slope_cm-1_per_GPa": 7.3, "kinetic_energy_and_motion": "I 100%"}, {"frequency_cm-1": 156, "symmetry": "Au", "allowed_in": "infrared", "gruneisen_parameter": 0.9, "slope_cm-1_per_GPa": 8.7, "kinetic_energy_and_motion": "Fe 82%, I 18%; stretches Fe–I"}, {"frequency_cm-1": 164, "symmetry": "Bu", "allowed_in": "infrared", "gruneisen_parameter": 0.5, "slope_cm-1_per_GPa": 5.5, "kinetic_energy_and_motion": "Fe 82%, I 18%; stretches Fe–I"}, {"frequency_cm-1": 180, "symmetry": "Au", "allowed_in": "infrared", "gruneisen_parameter": 0.62, "slope_cm-1_per_GPa": 7.0, "kinetic_energy_and_motion": "Fe 82%, I 18%; stretches Fe–I"}], "bulk_modulus_GPa": 16, "percent_change_of_axes_for_1_percent_of_volume": {"a": 0.32, "b": 0.34, "c": 0.34}}, "structure": {"cell": {"a": 8.067, "b": 14.073, "c": 6.804, "beta": 90.55}, "sites": [["Cs", "4e", 0, 0.3313, 0.25], ["Fe", "4a", 0, 0, 0], ["I", "4e", 0, 0.8356, 0.25], ["I", "8f", 0.246, 0.0809, 0.2618]], "relaxed_in": "r²SCAN+U+rVV10 (U = 2.5 eV on Fe)", "starting_structure": "a calculated one from the Materials Cloud three-dimensional crystals database, as copied in the data set Massive Atomic Diversity"}, "ground_state": {"method": "r²SCAN+U+rVV10", "program": "dft", "energy_above_hull_meV_per_atom": 0, "magnetic_order": "antiferromagnetic"}, "notes_on_the_results": {"notes": ["A separate calculation of its harmonic spectrum, by frozen waves, found no imaginary mode at its own wavevectors.", "The remaining notes are on the crystal's structure and ground state.", "The crystal's relaxation began in space group P6_3/mmc with 10 atoms in the primitive cell, and didn't keep that symmetry.", "The ground state's band edges weren't searched for again with spin–orbit coupling, so its gap with that may be too wide."]}, "run_times": {"this_property": ["r²SCAN+U+rVV10 relaxation in a fixed cell, 9 runs (20 atoms, 48 k-points, spin-polarised): from 49 s (1 step) to 2.1 min (4 steps) on 16 vCPUs (AMD EPYC), summing to 14 min.", "r²SCAN+U+rVV10 finite-difference Γ-point phonons with their ground state, 3 runs (20 atoms, 24 k-points, spin-polarised): 32 to 61 min each on 16 vCPUs (Intel Xeon), summing to 2.3 h.", "Together these used 41 vCPU-hours."]}}